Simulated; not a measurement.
{"film": "amorphous InGaZnO₄", "defect": "an added O₂ molecule", "series": "O₂ molecules in amorphous InGaZnO₄, from site to site", "method": "Plane-wave PAW DFT in our DFT code, at the one k-point (¼, ¼, ¼) and at the film's own fixed lattice. r²SCAN found the structures, with the middle of a smooth cutoff at 330 eV in the searches and then at 540 eV. HSE06, DD-PBE0 and HISS are single points at those structures, at 510 eV. DD-PBE0 has 1/ε∞ = 0.276 of exact exchange, by the film's calculated ε∞, and HISS is a double range-separated hybrid. An even number of electrons was relaxed without spin, and then tested for a lower magnetic state in r²SCAN, but not in the hybrids. \"HSE06, relaxed\" is no single point, but has each structure converged again in HSE06. At each charge DFT relaxed starting structures about the site. Where a first round of those gave a form of the wanted sort, with an even number of electrons, a learned potential proposed more. The lowest form of that sort was taken, which needn't be the lowest in the cell. Where hops were searched, it then settled, step by step, into any lower minimum that it reaches with its charge kept, either over less than 0.2 eV or, if that minimum is no hop away, by a way no higher than its lowest hop. The film wasn't annealed about it. The two added O stay bonded: as a molecule at 0, a superoxide at −1 and a peroxide at −2. Unlike other even forms, the molecule was relaxed with spin, as a triplet, and has to keep at least 1.4 of its spin of 2 on its own atoms. Two separate added O may lie lower, and so may the charge −4, as two oxide ions. The first starts lay within about 3.5 Å of the chosen O, and were followed wherever they relaxed to. No dispersion correction was added, which would lower a molecule's energy in the film. Its turning and rattling are treated as harmonic vibrations, which is crude in a wide void. A formation energy has the Fermi level at the same method's conduction edge, counts O from ½O₂ at rest, and has Kumagai and Oba's correction for a charge's images. A level (q/q′) is the Fermi level at which those charges' lowest forms tie. Unless they say otherwise, levels are counted from the same method's conduction edge in the perfect cell, with its atoms at rest, so a positive one is in the band. The valence edge is that cell's highest filled level, and a level under it means that the holes would rather be in the band. Two charges' forms may lie at different places, and what is calculated from both then includes the energy of that move. The edges are from a 2×2×2 mesh through Γ. Electrons that spread over more than a quarter of the atoms are the band's, and give no value. Atoms' charges and spins, lengths and harmonic wavenumbers are r²SCAN's, the last with all but the defect's own atoms held. A free energy adds the ideal gases, those atoms' modes and an O₂'s spin states, less the chosen O's three modes for each O of the film that those atoms include or replace, and no other change in the film's vibrations or edges. To see whether the glass itself had relaxed, each of r²SCAN's forms was undone and relaxed, which can miss a gain. A form one hop away wasn't, and may include one. It's the end of a hop that was recorded, and others may end lower. In, Ga and Zn count as bonded to O, F or N within 2.65, 2.35 and 2.5 Å, and to Cl within 0.35 more. Two anions are bonded within 2.1 Å, or 2.3 with Cl. A metal's count of O leaves out an added O₂. Its bond to O is broken or made if it passes that length by 0.15 Å on both sides. Coordinates are in Å from the middle of the defect's anions, or from the O that has most of a lone hole, as are a form's distances to the chosen site and to other forms. The film's change leaves out any atom that is added or taken out, with its bonds.", "film's_making": "The film is modelled by 8 cubic, periodic and stoichiometric cells of 168 atoms, with no surface and no hydrogen of their own. A learned potential cooled each from a melt, at 10 K/ps from 1,900 to 700 K, at no pressure. r²SCAN relaxed the cells to zero pressure, though a cube keeps a shear stress of about 1 GPa, and aged them: it put a vacancy (neutral, and +2) or a proton at each O, or a hydride beside each metal atom, relaxed, undid that and relaxed again, and kept any form that was over 0.04 eV lower with no O–O or metal–metal bond. A wider search can still find lower ones. A sputtered or ALD film isn't made so, and its structure may differ.", "known_errors": "At 30 sites of ten such defects in three compositions, r²SCAN's search was repeated with up to twice the starts and other random shakes. Of their 55 forms, 51 kept their energy within 0.05 eV. The other four differed by 0.3 to 0.5 eV (20 to 35% of r²SCAN's mean gap), two each way, so a search can miss a lower form. In cells four times as large, relaxed again in r²SCAN at the lower cutoff and with no new search, 55 formation energies moved by 0.13 eV, and 39 levels by 0.12 (root mean squares; both about 9% of that gap). Those of charged added O, of two holes and of two trapped electrons moved by up to 0.5. At the same structures, 16 r²SCAN levels differed in VASP by 0.04 eV, and 47 formation energies by 0.08 (root mean squares; 3 and 6% of that gap). From each method's conduction edge, 27 two-electron levels of added O, and of N, F or Cl in an O's place, lay on average 0.60 eV higher in r²SCAN than in the RPA with G₀W₀'s edge, and 0.42 higher in HSE06 (20 and 14% of G₀W₀'s gap). DD-PBE0's and HISS's differed from the RPA's by 2 and 4% of it (root mean squares).", "lab_check": "No energy or level of this defect in an amorphous film was compared with a measurement, so those and their trends with composition are unchecked. We found no sound measured energy of a peroxide of In, Ga or Zn. In crystals, the enthalpies of making Li₂O₂, SrO₂ and BaO₂ from their metals' oxides and O₂ were compared with measured ones, at 298 K and with r²SCAN's harmonic modes. HSE06's were too high by 0.29 eV for each added O (a root mean square; 49% of their size), which misses our bar of 0.2 eV, DD-PBE0's by 49%, HISS's by 41% and r²SCAN's by 27%. HSE06's changes between metals were off by 17% of the measured changes, within our bar of 50%. HSE06's gap of amorphous InGaZnO₄ is 21% under measured ones, and DD-PBE0's and HISS's are 8 to 9% over.", "cell": {"atoms": "In24 Ga24 Zn24 O96", "side_Å": 12.85, "film's_density_g/cm³": 5.84}, "site": "cell 7, site 95, an O that was chosen beside its cell's widest void", "cell's_gap_eV": {"r²SCAN": 1.25, "HSE06": 2.35, "DD-PBE0": 3.3, "HISS": 3.25, "HSE06, relaxed": 2.42}, "calculated_static_permittivity_in_the_correction": 13.1, "charges": [{"charge": "0", "starting_structures": "28, of which 4 shared their charge with a band, or had another spin on the molecule", "it_is": "a triplet O₂ molecule", "bonds": ["O–O at 1.224 Å"], "its_anions": [{"atom": "O", "its_metals_(and_how_many_O_each_has)": "none", "Bader_charge_e": -0.19, "spin": 0.78}, {"atom": "O", "its_metals_(and_how_many_O_each_has)": "none", "Bader_charge_e": -0.02, "spin": 0.95}], "from_the_chosen_site_Å": 2.19, "film's_change": {"furthest_move": "Zn by 1.22 Å", "move_over_0.5_Å": "2 Zn and 1 O", "bonds_broken": "1 Zn–O", "bonds_made": "1 Zn–O"}, "its_own_atoms'_wavenumbers_cm⁻¹": [1441, 249, 209, 143, 139, 61], "formation_energy_eV": {"r²SCAN": 0.8, "HSE06": 1.22, "DD-PBE0": 1.17, "HISS": 1.03, "HSE06, relaxed": 1.21}, "to_add_for_a_free_energy_eV": {"against": "0.2 bar of O₂", "100 °C": 0.62}}, {"charge": "−1", "starting_structures": "14", "it_is": "a superoxide ion", "bonds": ["O–O at 1.319 Å"], "its_anions": [{"atom": "O", "its_metals_(and_how_many_O_each_has)": "In at 2.26 Å (4 O)", "Bader_charge_e": -0.33, "spin": 0.48}, {"atom": "O", "its_metals_(and_how_many_O_each_has)": "Ga at 2.12 Å (5 O), In at 2.52 Å (5 O)", "Bader_charge_e": -0.46, "spin": 0.41}], "from_the_chosen_site_Å": 2.36, "film's_change": {"furthest_move": "O by 0.98 Å", "move_over_0.5_Å": "2 O", "bonds_broken": "2 In–O"}, "its_own_atoms'_wavenumbers_cm⁻¹": [1159, 424, 302, 242, 229, 175], "highest_filled_Kohn–Sham_level,_where_it's_over_the_valence_edge_and_lies_at_the_defect,_from_the_conduction_edge_eV": {"HSE06, relaxed": -2.06}, "formation_energy_eV": {"r²SCAN": 0.05, "HSE06": 0.22, "DD-PBE0": -0.22, "HISS": -0.41, "HSE06, relaxed": 0.17}, "of_which_the_images'_correction_in_r²SCAN_eV": 0.09, "to_add_for_a_free_energy_eV": {"against": "0.2 bar of O₂", "100 °C": 0.72}}, {"charge": "−2", "starting_structures": "40", "it_is": "a peroxide ion", "bonds": ["O–O at 1.447 Å"], "its_anions": [{"atom": "O", "its_metals_(and_how_many_O_each_has)": "Ga at 2.15 Å (4 O), In at 2.24 Å (5 O), In at 2.49 Å (5 O)", "Bader_charge_e": -0.73}, {"atom": "O", "its_metals_(and_how_many_O_each_has)": "Ga at 1.97 Å (5 O), Zn at 2.07 Å (4 O)", "Bader_charge_e": -0.71}], "from_the_chosen_site_Å": 2.75, "film's_change": {"furthest_move": "O by 0.38 Å", "bonds_broken": "1 In–O"}, "its_own_atoms'_wavenumbers_cm⁻¹": [954, 477, 409, 362, 318, 284], "highest_filled_Kohn–Sham_level,_where_it's_over_the_valence_edge_and_lies_at_the_defect,_from_the_conduction_edge_eV": {"r²SCAN": -0.44, "HSE06": -1.54, "DD-PBE0": -2.5, "HISS": -2.51}, "formation_energy_eV": {"r²SCAN": -0.05, "HSE06": -0.03, "DD-PBE0": -0.86, "HISS": -1.0}, "of_which_the_images'_correction_in_r²SCAN_eV": 0.4, "to_add_for_a_free_energy_eV": {"against": "0.2 bar of O₂", "100 °C": 0.78}}], "between_the_charges'_forms_in_r²SCAN_Å": {"0 and −1": 0.5, "0 and −2": 0.7, "−1 and −2": 0.4}, "levels_from_the_conduction_edge_eV": {"(0/−2)": {"r²SCAN": -0.43, "HSE06": -0.62, "DD-PBE0": -1.02, "HISS": -1.01}, "(0/−1)": {"r²SCAN": -0.75, "HSE06": -1.0, "DD-PBE0": -1.4, "HISS": -1.43, "HSE06, relaxed": -1.04}, "(−1/−2)": {"r²SCAN": -0.1, "HSE06": -0.25, "DD-PBE0": -0.64, "HISS": -0.59}}, "correlation_energy_U,_the_second_electron's_level_less_the_first's_eV": {"r²SCAN": 0.65, "HSE06": 0.75, "DD-PBE0": 0.76, "HISS": 0.84}, "stablest_of_these_charges_at_the_conduction_edge,_before_any_hop": {"r²SCAN": "−2", "HSE06": "−2", "DD-PBE0": "−2", "HISS": "−2"}, "those_methods_agree_on_it": true, "notes": ["At charge 0, the film doesn't go back once the defect is undone, but in r²SCAN stays 0.09 eV over where it began.", "At charge −2, relaxing in HSE06 led to another structure, with a move of 0.7 Å, so that has no value."], "note_on_the_runs": "A run of rough relaxations has up to four, with the time of all and the steps of the longest.", "run_times": ["rough r²SCAN relaxations of a search, in our DFT code, 8 runs (168 to 170 atoms): 43 to 2,650 s each on 8 vCPUs (AMD EPYC, Intel Xeon).", "rough r²SCAN relaxations of a search, in our DFT code, 28 runs (168 to 170 atoms): 71 to 3,168 s each on 4 vCPUs (AMD EPYC, Intel Xeon).", "relaxations with a learned potential, and not DFT, 2 runs (170 atoms): 6 to 9 s each on one shared H100.", "r²SCAN relaxation and single point, in our DFT code (170 atoms): 378 s on 16 vCPUs (AMD EPYC).", "single points in HSE06, DD-PBE0, HISS, with the search for lower states, in our DFT code, 3 runs (170 atoms): 39 to 298 s each on one H100.", "HSE06 relaxation and single point, in our DFT code, 3 runs (170 atoms): 24 to 122 s each on one H100.", "r²SCAN force constants by finite differences, in our DFT code, 4 runs (168 to 170 atoms): 612 to 2,304 s each on 8 vCPUs (AMD EPYC, Intel Xeon).", "r²SCAN relaxation and single point, in our DFT code, 3 runs (168 to 170 atoms): 152 to 1,186 s each on 8 vCPUs (AMD EPYC, Intel Xeon).", "the molecule O₂ in each method, in our DFT code (2 atoms): 231 s on 8 vCPUs (AMD EPYC).", "r²SCAN relaxation and single point, in our DFT code (168 atoms): 13 s on one H200.", "single points in HSE06, DD-PBE0, HISS, with the search for lower states, in our DFT code (168 atoms): 38 s on one H200.", "HSE06 relaxation and single point, in our DFT code (168 atoms): 26 s on one H200.", "single points in r²SCAN, HSE06, DD-PBE0, HISS, with the search for lower states, in our DFT code (168 atoms): 134 s on one H200.", "single points in HSE06, with the search for lower states, in our DFT code (168 atoms): 43 s on one H200."]}